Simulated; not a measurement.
{"material": "amorphous B₄₅C₂₈Si₁₄N₁₃ at 1.925 g/cm³", "family": "covalent amorphous films", "design": {"base": "B", "second": "C", "second_percent": 28, "third": "N", "third_percent": 13, "fourth": "Si", "fourth_percent": 14, "packing": 68}, "nominal_atomic_percent": {"B": 45.0, "C": 28.0, "N": 13.0, "Si": 14.0}, "method": "One cell of this glass, which learned potentials quenched from the melt and DFT then relaxed. One cell's values scatter about the glass's. Springs hindered gas molecules from forming while it was hot, and where there is Si they also hinder any O from bonding to C or H. The density is an input. So fast a quench leaves far more dangling bonds than a real film has, and the composition may really crystallise or unmix. VASP then calculated the cells in r²SCAN+rVV10 at one k-point, without spin. A cell counts as relaxed if no force is over 0.15 eV/Å. A learned potential proposes how the ions follow a strain or a field, and directions in which it slides are pinned. That can leave one cell's modulus a fifth too high. The moduli are Voigt's averages, an upper bound. Neighbours are counted within 0.4 Å of the sum of their covalent radii but not across four-membered rings, and their means are over the atoms other than hydrogen. The mean bond length averages each kind of bond's median, and leaves out bonds to hydrogen. The formation energy is from the elements' crystals and molecules, whose runs had their own cutoff and k-meshes, with no correction. The electrons' responses are plain r²SCAN's. The spectrum is of independent electrons on a finer mesh, with the empty bands raised by HSE06's shift. The index is at 633 nm, from ε∞ in a finite field, with that spectrum's dispersion. A defect's absorption can pull a cell's index below √ε∞.", "check_against_measurements": {"summary": "Against measurements on deposited films, at their measured densities, this method's mean error, and its root-mean-square error in a change, were: Young's modulus 15% high and 31% (9 cases, and 4 with no value); index 31% high and 76% (10 cases, and 7 with no value); dielectric constant κ 4% low and 23% (13 cases, and 1 with no value). Over amorphous materials of all sorts, they were 1% high and 2% for 50 bond lengths, and 1% high and 13% for 53 coordination numbers. The index did no better than predicting no change. No formation energy or thermal conductivity was compared.", "properties": {"Young's modulus": {"bar": "missed, with an error in a change of 31%, against a bar of 22% and 143% for predicting no change", "least_change_taken_as_resolved": "37%"}, "dielectric constant κ": {"bar": "missed, with an error in a change of 23%, against a bar of 15% and 40% for predicting no change", "least_change_taken_as_resolved": "27%"}, "mean bond length": {"bar": "missed, with an error in a change of 2.7% among films, against a bar of 2% and 22% for predicting no change", "least_change_taken_as_resolved": "4%"}, "mean coordination number": {"bar": "missed, with an error in a change of 13% (15% among films), against a bar of 10% and 69% for predicting no change", "least_change_taken_as_resolved": "17%"}}, "failed": {"refractive index": "an error in a change of 76%, against a bar of 3.5% and 18% for predicting no change"}}, "atoms_in_the_cell": {"B": 45, "C": 28, "N": 13, "Si": 14}, "density_g_per_cm3": 1.925, "youngs_modulus_gpa": 159.934, "mean_coordination": 3.42, "mean_bond_length_angstrom": 1.666, "formation_energy_ev_per_atom": -0.023, "pressure_gpa": -2.713, "bulk_modulus_gpa": 124.374, "shear_modulus_gpa": 62.198, "hse06_gap_between_levels_at_gamma_ev": 0.422, "failures": ["It gave no response to a field. Its gap in r²SCAN is under 0.25 eV, which is too narrow for a finite field."], "structure_from_the_learned_potential": {"cubic_cell_side_angstrom": 10.644, "positions_angstrom": {"B": [[4.803, 7.344, 4.709], [9.165, 3.737, 2.026], [3.593, 3.12, 0.319], [7.062, 6.223, 4.498], [10.597, 7.264, 1.623], [0.199, 1.967, 1.775], [4.753, 8.589, 6.871], [6.822, 0.836, 3.602], [10.134, 8.74, 0.125], [0.245, 10.204, 8.724], [4.557, 7.18, 8.654], [1.012, 1.934, 6.91], [5.304, 8.888, 10.512], [6.769, 3.604, 3.381], [8.881, 10.376, 4.454], [4.875, 4.757, 1.86], [3.757, 3.986, 2.907], [4.746, 4.785, 4.408], [0.252, 6.035, 8.038], [0.616, 7.132, 5.664], [5.517, 10.093, 2.052], [3.615, 9.73, 8.823], [1.29, 0.61, 7.984], [8.992, 7.894, 4.833], [0.522, 9.559, 4.907], [2.404, 7.41, 7.528], [0.032, 9.164, 1.76], [2.551, 0.527, 5.039], [9.097, 2.005, 3.732], [4.775, 10.117, 4.55], [4.651, 2.018, 4.248], [2.769, 8.684, 5.399], [4.453, 0.603, 0.053], [9.033, 5.707, 6.079], [2.768, 6.011, 5.526], [0.463, 5.667, 1.816], [9.533, 3.337, 6.252], [10.454, 8.154, 3.074], [5.806, 8.352, 8.06], [0.77, 4.703, 6.462], [5.262, 1.991, 2.022], [7.055, 4.798, 1.041], [6.845, 8.9, 4.098], [3.459, 1.788, 8.494], [0.062, 1.416, 5.056]], "C": [[9.492, 7.402, 0.446], [4.516, 3.27, 1.546], [0.26, 3.296, 7.136], [6.208, 7.441, 3.95], [5.868, 7.832, 9.461], [4.332, 8.767, 5.34], [4.51, 5.597, 8.927], [10.509, 6.026, 6.47], [3.958, 3.4, 4.412], [6.359, 4.76, 4.453], [6.022, 2.139, 3.419], [2.428, 4.213, 0.18], [7.682, 4.041, 2.19], [5.756, 5.857, 1.257], [9.932, 5.302, 8.959], [1.599, 1.716, 5.429], [10.123, 4.666, 1.168], [6.034, 10.119, 3.576], [2.764, 0.32, 8.341], [9.6, 2.533, 5.031], [1.673, 6.433, 8.468], [3.631, 8.289, 8.073], [8.294, 4.383, 6.727], [3.549, 2.915, 7.451], [7.47, 5.018, 10.142], [3.724, 1.858, 10.072], [2.112, 7.39, 5.963], [10.539, 8.102, 4.671]], "N": [[4.485, 9.963, 9.991], [8.179, 9.089, 4.628], [2.049, 4.768, 5.814], [5.088, 0.678, 1.374], [1.957, 9.815, 5.034], [10.359, 9.414, 9.568], [10.261, 0.02, 4.87], [9.75, 2.483, 2.499], [3.986, 0.71, 4.66], [8.354, 6.557, 5.103], [8.233, 0.813, 3.796], [4.089, 6.062, 4.878], [5.575, 8.842, 1.3]], "Si": [[2.75, 3.187, 5.743], [6.248, 7.435, 2.105], [8.353, 4.41, 8.615], [2.718, 5.398, 9.44], [4.767, 4.205, 7.697], [2.28, 4.862, 1.957], [8.687, 8.151, 1.921], [10.414, 3.463, 8.906], [6.576, 4.272, 6.198], [2.007, 0.948, 10.073], [0.699, 3.378, 0.372], [9.248, 5.72, 10.556], [1.019, 0.204, 1.471], [5.97, 6.062, 10.053]]}}, "structure_relaxed_by_dft": {"cubic_cell_side_angstrom": 10.644, "positions_angstrom": {"B": [[4.824, 7.362, 4.76], [9.139, 3.699, 1.944], [3.628, 3.167, 0.362], [7.083, 6.245, 4.477], [10.568, 7.229, 1.676], [0.27, 2.006, 1.766], [4.783, 8.59, 6.945], [6.823, 0.836, 3.611], [10.112, 8.762, 0.135], [0.178, 10.116, 8.624], [4.587, 7.289, 8.482], [0.965, 1.883, 6.859], [5.333, 8.936, 10.521], [6.78, 3.6, 3.367], [8.89, 10.369, 4.42], [4.858, 4.803, 1.901], [3.744, 3.973, 2.92], [4.748, 4.796, 4.4], [0.245, 5.988, 8.045], [0.612, 7.11, 5.672], [5.518, 10.113, 2.091], [3.576, 9.747, 8.823], [1.21, 0.514, 7.845], [8.986, 7.901, 4.87], [0.537, 9.561, 4.892], [2.351, 7.438, 7.558], [0.023, 9.151, 1.799], [2.557, 0.516, 5.036], [9.079, 1.98, 3.669], [4.776, 10.103, 4.584], [4.66, 2.007, 4.241], [2.777, 8.669, 5.425], [4.518, 0.643, 0.068], [9.043, 5.674, 6.07], [2.784, 6.016, 5.563], [0.431, 5.646, 1.82], [9.543, 3.317, 6.196], [10.413, 8.096, 3.111], [5.902, 8.337, 8.046], [0.785, 4.675, 6.471], [5.289, 2.016, 2.048], [7.028, 4.813, 1.023], [6.848, 8.909, 4.128], [3.41, 1.826, 8.528], [0.074, 1.426, 4.997]], "C": [[9.562, 7.384, 0.414], [4.561, 3.299, 1.564], [0.268, 3.272, 7.101], [6.216, 7.456, 3.969], [5.889, 7.904, 9.488], [4.335, 8.76, 5.375], [4.494, 5.657, 8.876], [10.502, 5.994, 6.475], [3.987, 3.4, 4.419], [6.382, 4.776, 4.406], [6.049, 2.154, 3.447], [2.454, 4.261, 0.21], [7.67, 4.027, 2.148], [5.756, 5.875, 1.257], [9.951, 5.223, 8.954], [1.61, 1.707, 5.397], [10.102, 4.649, 1.137], [6.034, 10.122, 3.605], [2.651, 0.386, 8.403], [9.609, 2.556, 4.938], [1.639, 6.435, 8.486], [3.468, 8.337, 8.178], [8.299, 4.333, 6.723], [3.594, 2.893, 7.434], [7.445, 5.021, 10.112], [3.712, 1.905, 10.113], [2.111, 7.378, 5.981], [10.544, 8.104, 4.695]], "N": [[4.493, 10.019, 9.996], [8.185, 9.091, 4.653], [2.066, 4.766, 5.829], [5.124, 0.712, 1.397], [1.965, 9.803, 5.054], [10.293, 9.488, 9.595], [10.282, 0.034, 4.795], [9.739, 2.46, 2.432], [3.994, 0.709, 4.658], [8.357, 6.555, 5.117], [8.237, 0.787, 3.736], [4.124, 6.064, 4.944], [5.552, 8.872, 1.324]], "Si": [[2.754, 3.173, 5.726], [6.24, 7.457, 2.122], [8.359, 4.257, 8.636], [2.716, 5.505, 9.508], [4.681, 4.29, 7.658], [2.211, 4.776, 2.024], [8.694, 8.076, 1.91], [10.404, 3.392, 8.863], [6.595, 4.332, 6.141], [2.214, 0.766, 10.238], [0.721, 3.423, 0.336], [9.234, 5.702, 10.51], [1.004, 0.195, 1.563], [5.951, 6.116, 10.032]]}}, "run_times": ["melt and quenches on learned NEPs in LAMMPS, and an anneal on PET-MAD-S 1.6, 6 runs (100 atoms): 4,267 to 4,851 s each on 4 vCPUs (AMD EPYC).", "r²SCAN+rVV10 relaxation in VASP, 6 runs (100 atoms): 500 to 1,047 s each on 16 vCPUs (AMD EPYC).", "r²SCAN response to a field in VASP, 2 runs (100 atoms): 644 to 1,962 s each on 16 vCPUs (AMD EPYC, Intel Xeon).", "r²SCAN response to a field in VASP (again, by damped steps, as the Born charges had missed their sum rule), with no result: 5,460 s on 16 vCPUs (Intel Xeon).", "r²SCAN+rVV10 elastic constants in VASP, 6 runs (100 atoms): 838 to 1,247 s each on 16 vCPUs (AMD EPYC, Intel Xeon).", "HSE06 levels in VASP, 4 runs (100 atoms): 89 to 106 s each on 16 vCPUs (AMD EPYC, Intel Xeon).", "r²SCAN optical spectrum in VASP, 4 runs (100 atoms): 319 to 674 s each on 16 vCPUs (AMD EPYC).", "r²SCAN response to a field in VASP (again, by damped steps, as the Born charges had missed their sum rule) (100 atoms): 3,719 s on 16 vCPUs (Intel Xeon).", "r²SCAN+rVV10 force constants in VASP (100 atoms): 421 s on 16 vCPUs (Intel Xeon).", "r²SCAN response to a field in VASP, with no result, 2 runs: 48 to 86 s each on 16 vCPUs (AMD EPYC, Intel Xeon)."]}